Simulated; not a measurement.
{"formula": "Ba2YInS5", "space_group": "Cmc2_1", "property": "second-order optical susceptibility", "method": {"name": "r²SCAN perturbation theory to third order, for the electrons at low frequency with the ions held, on the structure from r²SCAN+rVV10", "program": "The DFT code, with our own scripts for the figures over directions", "known_error": "In our tests on 17 crystals with gaps over 1.5 eV in r²SCAN, a main entry was typically 15% from the one measured with infrared light and at worst 3 times it, in NaNO₂, and small entries were far rougher."}, "notes": ["The response has local fields but no excitons, and keeps r²SCAN's own gap, which is about 2.2 eV on its k-mesh, though a mesh can miss the band edges.", "d is half of χ⁽²⁾, in Voigt's notation with x, y and z along a, b and c. Symmetry, and Kleinman's at low frequency, gives the entries that aren't listed, and all change sign in the inverted crystal.", "A powder's d is Kurtz and Perry's root mean square over orientations, which ignores phase matching. The largest d is a size, without its sign.", "The remaining notes are on the crystal's structure and ground state.", "The gap in r²SCAN+rVV10 is typically 20 to 30% too narrow, by our tests."], "structure": {"cell": {"a": 4.12, "b": 17.97, "c": 12.887}, "sites": [["Ba", "4a", 0, 0.115, 0], ["Ba", "4a", 0, 0.1343, 0.3705], ["Y", "4a", 0, 0.2121, 0.6645], ["In", "4a", 0, 0.4518, 0.2411], ["S", "4a", 0, 0.0508, 0.6323], ["S", "4a", 0, 0.2893, 0.0269], ["S", "4a", 0, 0.3154, 0.3087], ["S", "4a", 0, 0.3581, 0.6821], ["S", "4a", 0, 0.4944, 0.9116]], "relaxed_in": "r²SCAN+rVV10", "starting_structure": "a calculated one from the Alexandria database"}, "values": {"powder_d_pm_per_V": 5.86, "largest_d_with_pump_and_harmonic_polarised_alike_pm_per_V": 10.3, "light_polarised_for_that_d": "at θ = 56° from z and φ = 0° from x", "d_pm_per_V": {"d31": -9.32, "d33": 2.28, "d32": 1.25}, "refractive_indices_for_light_polarised": {"along a": 2.349, "along b": 2.296, "along c": 2.285}, "miller_ratio_pm_per_V": 0.072}, "ground_state": {"method": "r²SCAN+rVV10", "program": "dft", "energy_above_hull_meV_per_atom": 5, "magnetic_order": "none"}, "notes_on_the_results": {"notes": ["Miller's ratio is the powder's d over the cube of the mean linear susceptibility. The run bounds its own numerical error at 0.02 pm/V in an entry of d."]}, "run_times": {"this_property": ["r²SCAN DFPT Raman tensors and χ⁽²⁾ with their ground state (18 atoms, 20 k-points, 160-point k-mesh for the density and further k-points of its own for the field's response): 4.5 min on 16 vCPUs (Intel Xeon)."]}}